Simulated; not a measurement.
{"formula": "SrPdGa3", "space_group": "I4mm", "property": "orbital make-up of the electronic states", "method": {"name": "r²SCAN, with Löwdin's projections of the states", "program": "our DFT code", "known_error": "In our tests on 61 crystals, our DFT code and VASP agreed within 0.05 eV on a centre and 1 point on a share nine times in ten, but another choice of orbitals often changes a share by 10 to 60% of itself, and typically moves a centre by 0.1 eV, or by 0.3 for an early metal's d and 0.7 for a metal's p."}, "notes": ["Our DFT code projects the states on free atoms' orbitals, made orthogonal by Löwdin's method, and our own script averages over energy, so counts and shares are approximate.", "A shell's centre is the mean energy of the middle 80% of its filled states, over all its element's atoms, and its marks are the means around their 10% and 90% points. Its count includes its share of the bonds, so a formally empty shell has one too.", "Energies are from the Fermi level, and states are counted down to −12 eV, or −17 for Ga 4s and Ga 4p. A shell may have gaps between its marks, so its centre is a mean and needn't be a level. Weight in a distant band can pull a mark far out, and the centre too.", "Densities of states are of both spins, and are converged to about 5%, except beside narrow peaks and in dips. Those at the Fermi level are averaged over about 0.1 eV, so beside a steep edge they take in its tail.", "The rest of the states lies in shells that aren't named, such as most elements' outer s, or in no orbital, as between the atoms. Most metals' empty p shells aren't projected on, so their neighbours' counts and shares take in part of that weight.", "The empty d shell of Sr is projected on for the shares, and not for the counts.", "The d shell of Sr is wide enough to take in part of the neighbours' states, so its weight at the Fermi level can be too high."], "values": {"filled_shells": {"Pd 4d": {"electrons_per_atom": 9.3, "centre_eV": -3.38, "lower_mark_eV": -4.6, "upper_mark_eV": -2.1}, "Ga 4s": {"electrons_per_atom": 1.2, "centre_eV": -6.19, "lower_mark_eV": -9.2, "upper_mark_eV": -1.8}, "Ga 4p": {"electrons_per_atom": 2.2, "centre_eV": -2.89, "lower_mark_eV": -7.4, "upper_mark_eV": -0.5}}, "states_at_the_fermi_level_per_eV_per_atom": 0.38, "mean_states_per_eV_per_atom_in_ranges_from_the_fermi_level": {"−1.5 to 0 eV": 0.45, "−0.3 to 0 eV": 0.4, "0 to 0.3 eV": 0.38, "0 to 1.5 eV": 0.35}, "shares_at_the_fermi_level_percent": {"Ga 4p": 54, "Sr 4d": 20, "Pd 4d": 11, "Ga 4s": 9, "the rest": 6}, "states_at_the_fermi_level_per_eV_per_atom_of_its_element": {"Sr 4d": 0.39, "Pd 4d": 0.21, "Ga 4s": 0.056, "Ga 4p": 0.34}}, "structure": {"cell": {"a": 4.354, "c": 10.778}, "sites": [["Sr", "2a", 0, 0, 0], ["Pd", "2a", 0, 0, 0.371], ["Ga", "2a", 0, 0, 0.6061], ["Ga", "4b", 0, 0.5, 0.2506]], "relaxed_in": "r²SCAN", "starting_structure": "a calculated one from the Alexandria database"}, "ground_state": {"method": "r²SCAN", "program": "our DFT code", "energy_above_hull_meV_per_atom": 29, "magnetic_order": "none"}, "notes_on_the_results": {"notes": ["Within 1.5 eV of the Fermi level the density of states, per eV and atom and averaged over about 0.1 eV, is highest (0.55) at −0.60 eV. Within 1.5 eV of the Fermi level it is lowest (0.23) at the upper end of that range.", "The remaining notes are on the crystal's structure and ground state.", "The crystal lies 29 meV per atom above another structure of this formula, one from the Materials Project in space group Cmcm."]}, "run_times": {"this_property": ["Our DFT code, r²SCAN single point with density of states, 2 runs (5 atoms, 9×9×9 k-mesh, 16×16×16 k-mesh for the density of states): 75 to 76 s each on 4 vCPUs (Intel Xeon).", "Of these, the runs added for the analysis of the shells (methods run: r²SCAN) used 5.1 vCPU-minutes.", "Of these, the runs added for the analysis of the Fermi level (methods run: r²SCAN) used 5.0 vCPU-minutes.", "A calculation may also rest on runs that weren't added for it."]}}